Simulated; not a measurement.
{"series": "Capture at the (+1/0) level of Be_Ga in zinc-blende GaAs, alone and with a neighbouring defect", "what_changes": "the neighbour", "about": "These values are gathered from the members' own records, and the series may have further members that aren't given here. A pair of members is compared in the methods that have both. The methods disagree on it if two put it in opposite orders, each by more than any stated margin, and it's otherwise too close to tell if one is within that margin. Signs are counted likewise. A percentage is null where the mean size is within the margin. Agreement between methods doesn't show that they're right.", "quantities": [{"quantity": "the level above the valence band, in eV", "methods_and_checks": ["DFT, in supercells of 120 to 224 sites, with the screened hybrid HSE06, r²SCAN with 1/ε∞ of exact exchange (DD-r²SCAN), the middle-range hybrid HISS and plain r²SCAN. Each has its own band edges and its own curves, along the line between the two charges' minima. A small v is a vacancy. HSE06's levels passed their lab check, missing 55 measured ones, mostly in Si, Ge and GaN, by 0.13 eV on average (10% of the gap), while HISS's and r²SCAN's failed it. HSE06's differences within a host missed by 0.14 eV, nearly their own mean size, its only three in oxides were about 0.4 eV too shallow, and no gate oxide or silicon nitride was checked."], "members": [{"member": "Be_Ga–v_As", "note": "+1 is never the stable charge. Its own record has further notes. It's outside the gap in r²SCAN.", "HSE06": 0.08, "DD-r²SCAN": 0.14, "HISS": 0.4, "r²SCAN": -0.1}, {"member": "Be_Ga–Ga_As", "note": "Its own record has further notes. It's outside the gap in HSE06, DD-r²SCAN and r²SCAN.", "HSE06": -0.06, "DD-r²SCAN": -0.18, "r²SCAN": -0.37}, {"member": "As_Ga–Be_Ga", "DD-r²SCAN": 0.66, "HISS": 0.94, "r²SCAN": 0.44}]}, {"quantity": "the mean of the two charges' relaxation energies, in eV", "methods_and_checks": ["DFT, in supercells of 120 to 224 sites, with the screened hybrid HSE06, r²SCAN with 1/ε∞ of exact exchange (DD-r²SCAN), the middle-range hybrid HISS and plain r²SCAN. Each has its own band edges and its own curves, along the line between the two charges' minima. A small v is a vacancy. These missed their lab check: 20 in HSE06, mostly in GaN, were too large by 0.17 eV on average (53% of their mean), as an offset and not a factor, though changes within a host were good to 28%."], "members": [{"member": "Be_Ga–v_As", "note": "+1 is never the stable charge. Its own record has further notes. HSE06's, DD-r²SCAN's, HISS's and r²SCAN's rest on an extended curve."}, {"member": "Be_Ga–Ga_As", "note": "Its own record has further notes. HSE06's, DD-r²SCAN's and r²SCAN's rest on an extended curve."}, {"member": "As_Ga–Be_Ga"}]}, {"quantity": "the classical barrier to capturing a hole, in eV, where the level is in the gap and the curves give one under 2.5", "methods_and_checks": ["DFT, in supercells of 120 to 224 sites, with the screened hybrid HSE06, r²SCAN with 1/ε∞ of exact exchange (DD-r²SCAN), the middle-range hybrid HISS and plain r²SCAN. Each has its own band edges and its own curves, along the line between the two charges' minima. A small v is a vacancy. These missed their lab check: half of 16 in HSE06 were 0.12 to 2.3 eV where the measured activation energy is under 0.09, so a high one doesn't show that the real capture is slow."], "members": [{"member": "Be_Ga–v_As", "note": "+1 is never the stable charge. Its own record has further notes.", "HISS": 0.09}, {"member": "Be_Ga–Ga_As", "note": "Its own record has further notes."}, {"member": "As_Ga–Be_Ga"}]}]}